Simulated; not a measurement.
{"formula": "Hg3ZrSe2Br6", "space_group": "P-3m1", "property": "Bader charges", "method": {"name": "r²SCAN+rVV10, with Bader's analysis of the density", "program": "our DFT code", "known_error": "In our tests on over 100 crystals, our DFT code's and VASP's mean charges of an element differed by 0.01 e in the median, and by about 0.3 e at most, in perchlorates, where our DFT code's match a calculation with all the electrons."}, "notes": ["A Bader charge is not an oxidation state: in a salt it's usually smaller, and in an alloy it also counts how the atoms share the space.", "Our own script averages the atoms' charges, and gives any maximum of the density on a bond between two like atoms of a non-metal or metalloid to those atoms.", "The values leave out spin–orbit coupling.", "The remaining notes are on the crystal's structure and ground state.", "The gap of a halide in r²SCAN+rVV10 is typically 25 to 35% too narrow, by our tests."], "values": {"mean_charges_e": {"Hg": 0.54, "Zr": 2.27, "Se": -0.17, "Br": -0.59}, "mean_basin_volumes_Å3": {"Hg": 24.5, "Zr": 12.7, "Se": 31.4, "Br": 37.5}}, "structure": {"cell": {"a": 7.736, "c": 7.337}, "sites": [["Hg", "3e", 0.5, 0, 0], ["Zr", "1b", 0, 0, 0.5], ["Se", "2d", "1/3", "2/3", 0.1644], ["Br", "6i", 0.1619, 0.8381, 0.7014]], "relaxed_in": "r²SCAN+rVV10", "starting_structure": "a calculated one from the Alexandria database"}, "ground_state": {"method": "r²SCAN+rVV10", "program": "our DFT code", "energy_above_hull_meV_per_atom": 13, "magnetic_order": "none"}, "notes_on_the_results": {"notes": ["The remaining notes are on the crystal's structure and ground state.", "The crystal lies 13 meV per atom above another structure of this formula, a measured one (COD 1534930) in space group P2_1/c."]}, "run_times": {"this_property": ["Our DFT code, r²SCAN+rVV10 single point with Bader charges (12 atoms, 5×5×5 k-mesh): 52 s on 4 vCPUs (Intel Xeon)."]}}